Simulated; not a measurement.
{"material": "amorphous La₂O₃", "defect": "Gd in place of La", "method": "These results are calculated by density functional theory, in the hybrid HSE06 unless a key names another functional. The film is modelled by 6 periodic cells, with no surface, which were chosen from 9 for a low energy and a wide gap. First the learned potential PET-MAD-S 1.6 quenched them from the melt at about 400 K/ps, with springs to keep hot anions from pairing. r²SCAN then aged each by keeping whichever of over 100 local disturbances lowered it, and r²SCAN+rVV10 relaxed it to zero stress. Plain r²SCAN then relaxed its atoms once more. Each site is a random La atom of a cell. The film only relaxes about the defect, and isn't melted or annealed with it, so an impurity that was there during growth may be bonded otherwise. Our plane-wave PAW DFT code relaxed each charge at fixed volume and spin, first in r²SCAN (500 eV) from distorted starts and from the neighbouring charges' structures, and then in HSE06 (450 eV) from the best of those, at Γ. Spin–orbit coupling and zero-point motion are left out. Charged cells have Kumagai and Oba's correction, and vertical levels that of Gake et al., both in our own code, with the film's dielectric constants from perturbation theory in r²SCAN, at Γ in one to three of its cells.", "known_error": "In our tests, mostly on vacancies, H and main-group guests in oxides and nitrides, a site's thermodynamic level in HSE06 moved by 0.05 eV in VASP at the same structures (root mean square), by 0.2 in a cell four times as large, and by 0.2 with 60% more starts, which moved a mean of six sites by 0.1. Most hardly moved, and a few by 1 eV or more. Those starts moved HSE06's vertical levels by 0.4 eV, and formation energies in both HSE06 and r²SCAN by 0.2, apart from two sites in Si₃N₄. Where we compared them, HSE06's gaps of such cells lay from about 1.5 eV under measured ones (SiO₂ and AlN) to about 1 over (Nb₂O₅), so whether a level near an edge is in a real film's gap isn't settled.", "check_against_measurements": "In HSE06, eleven vertical levels in amorphous oxides were 0.9 eV from measured absorption, photoemission and detrapping energies (root mean square), which misses our bar of 0.6, though an absorption also has the attraction that these leave out. The error in a change was 1.2 eV, against 2.1 for predicting none. HSE06's thermodynamic levels in two silicate glasses failed against redox potentials in melts: under 80% of pairs were in order, and changes were worse than predicting none. A melt compensates each charge and these cells don't, and the errors follow the defect's charge, by about 1 eV for each unit.", "warnings": ["Where a relaxed state has an unpaired hole on the film's anions, its spin was only tried parallel to the 4f shell's."], "definitions": "A level is the Fermi level at which two relaxed charges are equal in energy, whatever barrier lies between them. A vertical level keeps the atoms of its first charge, and has no attraction between electron and hole. Each method's edges are its own highest filled and lowest empty levels of the same cell with nothing added. They can be tail states, and they and the film's own traps can lie on the miscoordinated atoms that a fast quench leaves. U is the level at which a charge gains an electron less that at which it loses one. It is given only at sites where every carrier is on or beside the defect, and the spin on the Gd changes in both steps with no bond between anions made or broken, so its mean needn't be the difference of the mean levels. A carrier counts as spread if under about half of it lies in a sphere of 15 atoms' volume. So small a cell can't hold a shallow, hydrogen-like state. A state with no unpaired electron is spin-restricted. Each method has its own state of each charge, which is the lowest that it found, except that one with a spread carrier has to be 0.7 eV lower to count, and one with a carrier trapped elsewhere 0.5 eV. Charges that weren't tried can be lower, as the film itself can trap further carriers. A bond is any contact within 0.45 Å of the covalent radii's sum that no third atom bridges at over 80°. Formation energies have the Fermi level at the method's own valence edge, and exchange atoms with hcp Gd and double hcp La. They leave out what the glass itself gained, where undoing the defect shows a gain. If the Gd held all the change, its formal valence would be the charge plus 3. An atom's spin or share is that in its Voronoi cell.", "charges_tried": ["+1", "0", "−1"], "site": "4 of 6", "place_angstrom": [8.48, 4.96, 9.33], "bonds_of_the_La_that_was_there_in_r2scan": "O at 2.34, O at 2.36, O at 2.36, O at 2.42, O at 2.57, O at 2.62 Å", "the_host_cells_atoms_by_number_of_bonds_in_r2scan": {"La": {"5": 1, "6": 29, "7": 12}, "O": {"3": 2, "4": 48, "5": 13}}, "structure_before_relaxing_made_from_the_r2scan_host": {"lattice_angstrom": [[11.757, 0.444, 0.135], [0.454, 12.668, -0.64], [0.139, -0.635, 12.331]], "positions_angstrom": {"La1": [8.71, 5.43, 1.19], "La2": [9.55, 11.95, 7.87], "La3": [7.86, 2.36, 2.75], "La4": [1.95, 3.36, 6.98], "La5": [11.93, 8.4, 2.04], "La6": [4.25, 1.99, 0.21], "La7": [7.84, 1.66, 11.31], "La8": [10.74, 0.7, 5.07], "La9": [5.92, 7.7, 11.26], "La10": [7.96, 8.59, 8.49], "La11": [1.58, 0.22, 9.69], "La12": [5.89, 8.88, 5.01], "La13": [4.77, 3.44, 4.09], "La14": [11.64, 6.86, 7.69], "La15": [9.58, 9.23, 5.08], "La16": [0.75, 4.05, 10.49], "La17": [1.77, 1.39, 3.23], "La18": [6.97, 2.6, 7.31], "La19": [8.02, 5.66, 5.15], "La20": [7.64, 12.29, 4.85], "La21": [10.27, 7.35, 11.23], "La22": [2.16, 4.77, 1.53], "La23": [5.25, -0.96, 9.1], "La24": [11.74, 10.65, 10.45], "La25": [5.3, 6.48, 2.18], "La26": [1.14, 10.42, 6.13], "La27": [3.4, 10.69, 11.77], "La28": [4.45, 4.34, 10.56], "La29": [5.99, 12.09, 1.92], "La30": [3.02, 10.23, 2.89], "La31": [3.41, 8.79, 8.27], "La32": [8.03, 10.83, 11.3], "La33": [2.44, 7.03, 4.78], "La34": [10.4, 11.67, 1.53], "La35": [8.1, 8.89, 1.88], "La36": [10.56, 2.59, 7.92], "La37": [-0.41, 4.47, 4.18], "La38": [3.42, 0.09, 6.18], "La39": [2.16, 7.85, -0.99], "La40": [11.33, 1.46, 12.9], "La41": [5.42, 6.02, 7.64], "O42": [1.22, 5.28, 5.9], "O43": [2.26, 9.37, 10.19], "O44": [12.27, 3.6, 2.28], "O45": [11.42, 0.79, 2.72], "O46": [8.13, 8.54, 11.21], "O47": [9.83, 7.42, 1.35], "O48": [8.14, 11.16, 1.25], "O49": [3.04, 2.19, 5.17], "O50": [7.15, 7.37, 3.6], "O51": [9.23, 4.46, 3.45], "O52": [9.61, 6.99, 8.87], "O53": [2.68, 3.68, -0.59], "O54": [0.21, 11.49, 8.22], "O55": [11.57, 2.82, 5.55], "O56": [4.14, 5.89, 12.44], "O57": [7.67, 10.12, 3.98], "O58": [8.8, 4.18, 7.06], "O59": [11.78, 2.26, 10.63], "O60": [3.45, 11.12, 7.32], "O61": [9.78, 4.99, 11.3], "O62": [6.14, 4.03, 8.84], "O63": [3.19, -0.22, 2.12], "O64": [0.87, 6.11, 3.08], "O65": [4.05, 6.95, 9.64], "O66": [11.14, 9.86, 0.01], "O67": [1.39, 9.01, 4.0], "O68": [4.2, 7.62, 6.37], "O69": [7.09, 7.39, 6.56], "O70": [13.69, 14.31, 7.12], "O71": [5.5, 10.52, 0.1], "O72": [5.76, 9.51, 9.17], "O73": [6.49, 4.34, 2.66], "O74": [6.12, 1.35, 4.09], "O75": [7.22, -0.28, 10.12], "O76": [0.99, 5.61, 12.44], "O77": [6.4, 1.03, 0.96], "O78": [5.87, 2.76, 11.55], "O79": [8.88, 1.02, 6.71], "O80": [3.78, -0.25, 10.81], "O81": [12.29, 7.08, 9.96], "O82": [5.61, 0.5, 7.2], "O83": [6.84, 6.63, 9.42], "O84": [1.34, 8.31, 6.98], "O85": [6.98, 7.05, 0.62], "O86": [3.42, 2.74, 2.22], "O87": [8.81, 0.43, 3.86], "O88": [9.71, -0.54, 12.38], "O89": [10.12, 6.95, 5.48], "O90": [10.69, 11.2, 5.74], "O91": [6.01, 4.39, 5.95], "O92": [0.95, -0.69, 11.87], "O93": [3.63, 5.39, 3.43], "O94": [8.66, 2.35, 9.26], "O95": [4.29, 8.31, 3.43], "O96": [7.96, 10.53, 6.83], "O97": [9.0, 3.03, 0.78], "O98": [5.02, 11.23, 4.12], "O99": [2.27, 9.46, 0.83], "O100": [10.22, 9.7, 2.94], "O101": [9.67, 10.15, 9.38], "O102": [11.62, 4.51, 8.41], "O103": [2.73, 4.11, 9.02], "O104": [1.92, 11.98, 4.32], "Gd105": [8.48, 4.96, 9.33]}}, "gap_in_hse06_ev": 4.81, "gap_in_r2scan_ev": 3.78, "levels": [{"charges": "+1/0", "above_valence_edge_in_hse06_ev": 0.67, "below_conduction_edge_in_hse06_ev": 4.15, "above_valence_edge_in_r2scan_ev": -0.05, "notes_on_hse06": ["Here the spin changes on the atoms beside the Gd, and hardly on the Gd itself."]}, {"charges": "0/−1", "above_valence_edge_in_hse06_ev": 4.14, "below_conduction_edge_in_hse06_ev": 0.67, "above_valence_edge_in_r2scan_ev": 3.33, "notes_on_hse06": ["Here a carrier lies mainly on the film's atoms beyond the defect's first neighbours at charge −1, in a trap that the film has anyway or that the defect made."]}], "vertical_levels": [{"from_charge": "+1", "to_charge": "0", "above_valence_edge_in_hse06_ev": 2.46, "below_conduction_edge_in_hse06_ev": 2.36}], "states_in_hse06": [{"charge": "+1", "unpaired_electrons": 8, "carriers": "on or beside the defect", "lowest_of_the_charges_tried_at_fermi_levels": "below 0.67 eV", "formation_energy_in_r2scan_ev": -0.15, "correction_included_in_hse06_ev": 0.04, "bonds_of_the_added_Gd": "O at 2.23, O at 2.24, O at 2.27, O at 2.35, O at 2.38, O at 2.47 Å", "atoms_with_most_spin": [{"atom": "Gd105", "spin": 6.97}, {"atom": "O83", "spin": 0.53, "from_the_added_atom_angstrom": 2.3, "bonds": "Gd at 2.27, La at 2.46, La at 2.48, La at 2.76 Å"}, {"atom": "O62", "spin": 0.44, "from_the_added_atom_angstrom": 2.4, "bonds": "La at 2.38, Gd at 2.38, La at 2.44, La at 2.48 Å"}], "other_minima": [{"uncorrected_energy_over_this_in_hse06_ev": -0.42, "unpaired_electrons": 8, "carriers": "some trapped elsewhere in the film"}, {"uncorrected_energy_over_this_in_hse06_ev": 0.08, "unpaired_electrons": 8, "carriers": "some trapped elsewhere in the film"}], "unpaired_electrons_tried_in_either_method": [8], "starts": {"HSE06": 4, "r²SCAN": 12}, "largest_force_ev_per_angstrom": 0.026, "relaxed_positions_of_atoms_that_moved_over_0.15_angstrom": {"O46": [8.06, 8.51, 10.97], "O53": [2.79, 3.79, -0.56], "O56": [4.25, 6.0, 12.4], "O59": [11.9, 2.32, 10.82], "O61": [9.6, 5.02, 11.26], "O62": [6.36, 4.26, 8.93], "O70": [13.52, 14.45, 7.22], "O72": [5.78, 9.53, 8.97], "O78": [5.88, 2.7, 11.41], "O83": [6.83, 6.32, 9.5], "O85": [6.97, 7.18, 0.7], "O96": [8.19, 10.4, 6.8], "O103": [2.88, 4.15, 8.99], "Gd105": [8.62, 4.95, 9.26]}}, {"charge": "0", "unpaired_electrons": 7, "carriers": "on or beside the defect", "lowest_of_the_charges_tried_at_fermi_levels": "above 0.67 eV and below 4.14 eV", "formation_energy_in_r2scan_ev": -0.2, "bonds_of_the_added_Gd": "O at 2.21, O at 2.25, O at 2.28, O at 2.35, O at 2.36, O at 2.37 Å", "atoms_with_most_spin": [{"atom": "Gd105", "spin": 6.98}], "unpaired_electrons_tried_in_either_method": [7], "starts": {"HSE06": 1, "r²SCAN": 13}, "largest_force_ev_per_angstrom": 0.038, "relaxed_positions_of_atoms_that_moved_over_0.15_angstrom": {"La4": [2.5, 3.52, 7.2], "La6": [4.26, 2.08, 0.06], "La7": [7.79, 1.87, 11.21], "La14": [12.02, 6.82, 8.06], "La16": [0.47, 3.92, 10.71], "La18": [6.85, 2.72, 7.39], "La19": [7.95, 5.7, 4.99], "La21": [10.19, 7.47, 11.32], "La24": [11.84, 10.47, 10.49], "La28": [4.17, 4.45, 10.42], "La31": [3.57, 8.78, 8.27], "La32": [8.13, 10.94, 11.34], "La36": [10.81, 2.47, 8.1], "La37": [-0.41, 4.47, 4.35], "La40": [11.28, 1.29, 12.91], "La41": [5.69, 6.01, 7.52], "O42": [1.38, 5.18, 6.08], "O43": [2.45, 9.4, 10.18], "O52": [9.81, 7.13, 8.84], "O53": [2.56, 3.7, -0.69], "O55": [11.3, 2.8, 5.77], "O58": [8.03, 4.69, 7.2], "O59": [11.63, 2.1, 10.58], "O62": [4.78, 3.84, 8.21], "O66": [11.03, 9.9, 0.17], "O68": [4.34, 7.54, 6.37], "O69": [7.3, 7.64, 6.43], "O70": [13.78, 14.7, 7.42], "O72": [5.83, 9.51, 9.04], "O73": [6.51, 4.37, 2.51], "O75": [7.31, -0.15, 10.13], "O78": [5.76, 2.84, 11.21], "O81": [12.17, 7.87, 10.13], "O83": [7.01, 6.44, 9.42], "O84": [1.51, 8.23, 6.99], "O88": [9.79, -0.59, 12.52], "O89": [10.1, 6.81, 5.24], "O91": [5.94, 4.38, 5.68], "O94": [8.5, 2.78, 9.21], "O96": [7.98, 10.64, 6.95], "O102": [11.08, 4.55, 8.66], "O103": [2.0, 4.81, 9.23], "Gd105": [8.85, 5.13, 9.2]}}, {"charge": "−1", "unpaired_electrons": 8, "carriers": "some trapped elsewhere in the film", "lowest_of_the_charges_tried_at_fermi_levels": "above 4.14 eV", "formation_energy_in_r2scan_ev": 3.14, "correction_included_in_hse06_ev": 0.07, "bonds_of_the_added_Gd": "O at 2.21, O at 2.21, O at 2.27, O at 2.33, O at 2.34, O at 2.39 Å", "atoms_with_most_spin": [{"atom": "Gd105", "spin": 6.97}, {"atom": "La15", "spin": 0.24, "from_the_added_atom_angstrom": 5.7, "bonds": "O at 2.30, O at 2.39, O at 2.40, O at 2.51, O at 2.86, O at 2.96 Å"}, {"atom": "La14", "spin": 0.12, "from_the_added_atom_angstrom": 3.8, "bonds": "O at 2.33, O at 2.34, O at 2.43, O at 2.49, O at 2.62, O at 2.98 Å"}], "unpaired_electrons_tried_in_either_method": [8], "starts": {"HSE06": 2, "r²SCAN": 16}, "largest_force_ev_per_angstrom": 0.023, "relaxed_positions_of_atoms_that_moved_over_0.15_angstrom": {"La4": [2.46, 3.55, 7.22], "La6": [4.28, 2.06, 0.05], "La7": [7.81, 1.85, 11.2], "La10": [8.11, 8.64, 8.49], "La11": [1.65, 0.06, 9.68], "La14": [11.9, 6.95, 7.97], "La15": [9.52, 9.09, 5.17], "La16": [0.48, 3.92, 10.69], "La18": [6.86, 2.72, 7.4], "La19": [7.96, 5.69, 4.98], "La21": [10.23, 7.45, 11.34], "La23": [5.41, -0.95, 9.03], "La24": [11.83, 10.47, 10.5], "La26": [1.03, 10.25, 6.1], "La28": [4.19, 4.45, 10.43], "La31": [3.6, 8.79, 8.26], "La32": [8.12, 10.95, 11.35], "La36": [10.79, 2.47, 8.11], "La37": [-0.39, 4.46, 4.34], "La40": [11.29, 1.29, 12.9], "La41": [5.72, 6.01, 7.53], "O42": [1.36, 5.22, 6.08], "O43": [2.46, 9.41, 10.17], "O52": [9.78, 7.1, 8.95], "O55": [11.32, 2.83, 5.81], "O58": [8.02, 4.72, 7.22], "O59": [11.64, 2.1, 10.55], "O62": [4.79, 3.87, 8.2], "O66": [11.08, 9.91, 0.18], "O68": [4.4, 7.53, 6.36], "O69": [7.37, 7.68, 6.41], "O70": [13.84, 14.66, 7.4], "O73": [6.52, 4.38, 2.51], "O75": [7.32, -0.14, 10.12], "O78": [5.77, 2.82, 11.2], "O79": [8.8, 1.11, 6.86], "O81": [12.18, 7.88, 10.08], "O83": [7.01, 6.44, 9.43], "O84": [1.64, 8.2, 6.96], "O88": [9.79, -0.57, 12.55], "O89": [10.12, 6.77, 5.23], "O90": [10.62, 11.3, 5.63], "O91": [5.97, 4.37, 5.67], "O94": [8.51, 2.79, 9.22], "O96": [7.84, 10.72, 6.96], "O101": [9.66, 10.29, 9.57], "O102": [11.09, 4.56, 8.65], "O103": [2.07, 4.75, 9.27], "O104": [1.86, 11.93, 4.46], "Gd105": [8.85, 5.11, 9.24]}}]}